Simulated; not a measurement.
{"formula": "AgGeTe4", "space_group": "P2_1/m", "property": "electric field gradients and quadrupole couplings", "method": {"name": "r²SCAN+rVV10", "program": "dft", "known_error": "In our tests on 74 crystals, 83 quadrupole couplings of various elements lay typically 10% from the measured ones, and within 25% four times in five, though small ones can be far off."}, "notes": ["The gradients are for atoms at rest. Vzz is the tensor's principal value of largest size. A coupling is the size of eQVzz/h, for the isotope's tabulated quadrupole moment Q (Stone, IAEA, INDC(NDS)-0833, 2021). A site's number counts its element's sites in the structure's order.", "Spin–orbit coupling is left out, which can move the gradients at and beside Te. In our tests it moved some heavy elements' by next to nothing, and Bi's in Bi₂Se₃ by over half."], "caution": "Some of these results are doubtful; see the notes after them.", "values": {"sites": {"Ag": {"Vzz_1e21_V_per_m2": 4.69, "asymmetry": 0.98}, "Ge": {"Vzz_1e21_V_per_m2": -5.05, "asymmetry": 0.26, "Vzz_axis": "at 48° to its shortest bond (to Te)", "isotope": "73Ge", "quadrupole_coupling_size_MHz": 23.9, "highest_NQR_line_MHz": 3.96}, "Te1": {"Vzz_1e21_V_per_m2": -16.3, "asymmetry": 0.45}, "Te2": {"Vzz_1e21_V_per_m2": 14.4, "asymmetry": 0.95}, "Te3": {"Vzz_1e21_V_per_m2": 55.3, "asymmetry": 0.37}}}, "structure": {"cell": {"a": 4.497, "b": 7.817, "c": 10.193, "beta": 92.83}, "sites": [["Ag", "2a", 0, 0, 0], ["Ge", "2e", 0.1744, 0.25, 0.3697], ["Te", "2e", 0.54, 0.25, 0.0467], ["Te", "2e", 0.8252, 0.25, 0.5834], ["Te", "4f", 0.1768, 0.5017, 0.7436]], "relaxed_in": "r²SCAN+rVV10", "starting_structure": "a calculated one from the Alexandria database"}, "ground_state": {"method": "r²SCAN+rVV10", "program": "dft", "energy_above_hull_meV_per_atom": 85, "magnetic_order": "none"}, "notes_on_the_results": {"notes": ["By Löwdin's projections, Ge's p orbital along the axis of Vzz holds 0.85 electrons, and the two across it 0.70 each on average. These counts move charge from anions to cations, so they compare only between sites with like neighbours, and to about 0.03 electron. In our tests an imbalance of under 0.2 electron followed the gradient poorly.", "At Ag, Te1, Te2 and Te3, a coarser mesh of k-points may change the gradient by up to a quarter, or by 0.04 × 10²¹ V/m² where it is small.", "Where the asymmetry is near 1, Vzz's sign and axis say little."]}, "run_times": {"this_property": ["r²SCAN+rVV10 single point with electric field gradients, 2 runs (12 atoms): 19 s (528 k-points) and 29 s (270 k-points) on 16 vCPUs.", "r²SCAN+rVV10 single point (12 atoms, 270 k-points): 39 s on 16 vCPUs (Intel Xeon).", "Together these used 23 vCPU-minutes."]}}